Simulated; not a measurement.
{"formula": "Ca2In3Ga", "space_group": "P3m1", "property": "orbital make-up of the electronic states", "method": {"name": "r²SCAN, with Löwdin's projections of the states", "program": "our DFT code", "known_error": "In our tests on 61 crystals, our DFT code and VASP agreed within 0.05 eV on a centre and 1 point on a share nine times in ten, but another choice of orbitals often changes a share by 10 to 60% of itself, and typically moves a centre by 0.1 eV, or by 0.3 for an early metal's d and 0.7 for a metal's p."}, "notes": ["Our DFT code projects the states on free atoms' orbitals, made orthogonal by Löwdin's method, and our own script averages over energy, so counts and shares are approximate.", "A shell's centre is the mean energy of the middle 80% of its filled states, over all its element's atoms, and its marks are the means around their 10% and 90% points. Its count includes its share of the bonds, so a formally empty shell has one too.", "Energies are from the Fermi level, and states are counted down to −17 eV. A shell may have gaps between its marks, so its centre is a mean and needn't be a level. Weight in a distant band can pull a mark far out, and the centre too.", "Densities of states are of both spins, and are converged to about 5%, except beside narrow peaks and in dips. Those at the Fermi level are averaged over about 0.1 eV, so beside a steep edge they take in its tail.", "The rest of the states lies in shells that aren't named, such as most elements' outer s, or in no orbital, as between the atoms. Most metals' empty p shells aren't projected on, so their neighbours' counts and shares take in part of that weight.", "The empty d shell of Ca is projected on for the shares, and not for the counts.", "The d shell of Ca is wide enough to take in part of the neighbours' states, so its weight at the Fermi level can be too high.", "These states are calculated without spin–orbit coupling, which would split In 5p."], "values": {"filled_shells": {"In 5s": {"electrons_per_atom": 1.1, "centre_eV": -6.29, "lower_mark_eV": -8.5, "upper_mark_eV": -3.2}, "In 5p": {"electrons_per_atom": 2.5, "centre_eV": -2.79, "lower_mark_eV": -6.8, "upper_mark_eV": -1.0}, "Ga 4s": {"electrons_per_atom": 1.2, "centre_eV": -6.74, "lower_mark_eV": -8.6, "upper_mark_eV": -3.3}, "Ga 4p": {"electrons_per_atom": 2.6, "centre_eV": -2.76, "lower_mark_eV": -6.4, "upper_mark_eV": -1.1}}, "states_at_the_fermi_level_per_eV_per_atom": 0.13, "mean_states_per_eV_per_atom_in_ranges_from_the_fermi_level": {"−1.5 to 0 eV": 0.31, "−0.3 to 0 eV": 0.086, "0 to 0.3 eV": 0.16, "0 to 1.5 eV": 0.49}, "shares_at_the_fermi_level_percent": {"Ca 3d": 35, "In 5p": 31, "Ga 4p": 11, "In 5s": 7, "Ga 4s": 5, "the rest": 11}, "states_at_the_fermi_level_per_eV_per_atom_of_its_element": {"Ca 3d": 0.13, "In 5s": 0.017, "In 5p": 0.077, "Ga 4s": 0.036, "Ga 4p": 0.085}}, "structure": {"cell": {"a": 4.801, "c": 7.687}, "sites": [["Ca", "1a", 0, 0, 0], ["Ca", "1a", 0, 0, 0.4888], ["In", "1b", "1/3", "2/3", 0.2097], ["In", "1b", "1/3", "2/3", 0.7975], ["In", "1c", "2/3", "1/3", 0.6937], ["Ga", "1c", "2/3", "1/3", 0.3048]], "relaxed_in": "r²SCAN", "starting_structure": "a calculated one from the Open Quantum Materials Database"}, "ground_state": {"method": "r²SCAN", "program": "our DFT code", "energy_above_hull_meV_per_atom": 21, "magnetic_order": "none"}, "notes_on_the_results": {"notes": ["Within 1.5 eV of the Fermi level the density of states, per eV and atom and averaged over about 0.1 eV, is highest (0.85) at +1.10 eV. Within 1.5 eV of the Fermi level it is lowest (0.080) at −0.20 eV."]}, "run_times": {"this_property": ["Our DFT code, r²SCAN single point with density of states, 2 runs (6 atoms, 405 k-points, 2,304-point k-mesh for the density of states): 19 to 20 s each on 16 vCPUs (AMD EPYC).", "Of these, the runs added for the analysis of the shells (methods run: r²SCAN) used 5.3 vCPU-minutes.", "Of these, the runs added for the analysis of the Fermi level (methods run: r²SCAN) used 5.1 vCPU-minutes.", "A calculation may also rest on runs that weren't added for it."]}}